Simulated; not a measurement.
{"formula": "PdAu2", "space_group": "I4/mmm", "property": "electric field gradients and quadrupole couplings", "method": {"name": "r²SCAN", "program": "our DFT code", "known_error": "These runs use's own PAW data, which differ from the ground state's."}, "notes": ["The gradients are for atoms at rest. Vzz is the tensor's principal value of largest size. A coupling is the size of eQVzz/h, for the isotope's tabulated quadrupole moment Q (Stone, IAEA, INDC(NDS)-0833, 2021).", "Spin–orbit coupling is left out, which can move the gradients at and beside Au. In our tests it moved some heavy elements' by next to nothing, and Bi's in Bi₂Se₃ by over half."], "caution": "Some of these results are doubtful; see the notes after them.", "values": {"sites": {"Pd": {"Vzz_1e21_V_per_m2": 0.19, "asymmetry": 0.0, "isotope": "105Pd", "quadrupole_coupling_size_MHz": 2.99, "highest_NQR_line_MHz": 0.898}, "Au": {"Vzz_1e21_V_per_m2": -0.47, "asymmetry": 0.0, "Vzz_axis": "along c", "isotope": "197Au", "quadrupole_coupling_size_MHz": 6.27, "highest_NQR_line_MHz": 3.13}}}, "structure": {"cell": {"a": 2.908, "c": 11.79}, "sites": [["Pd", "2a", 0, 0, 0], ["Au", "4e", 0, 0, 0.3372]], "relaxed_in": "r²SCAN", "starting_structure": "a calculated one from the Open Quantum Materials Database"}, "ground_state": {"method": "r²SCAN", "program": "our DFT code", "energy_above_hull_meV_per_atom": 18, "magnetic_order": "none"}, "notes_on_the_results": {"notes": ["At Au, a coarser mesh of k-points changes the gradient by 5%.", "By Löwdin's projections in our DFT code, Au's d orbitals hold 9.75 electrons, and dxy + dx²−y² − (dxz + dyz)/2 − dz² is 0.00, with z along the axis of Vzz. These counts move charge from anions to cations, so they compare only between sites with like neighbours, and to about 0.03 electron. A positive imbalance makes Vzz more positive, but uneven p orbitals, which aren't counted, often outweigh it.", "The gradient at Pd is what is left of large parts that cancel. In our repeats of gradients over 0.3 × 10²¹ V/m² that passed our other checks, our DFT code's and VASP's sizes differed by over a quarter at 3 of 36 sites of Pd.", "The gradient at Au is less sure than the known error says. Those of linear gold(I) were 11 to 38% too small, and those of square-planar gold(III) up to 1.9 mm/s off, most of all where the measured one is near zero.", "At Pd, a coarser mesh of k-points may change the gradient by up to a quarter, or by 0.04 × 10²¹ V/m² where it is small.", "The remaining notes are on the crystal's structure and ground state.", "Another structure of this formula, one from Alexandria in space group C2/m, lies 11 meV per atom below the crystal."]}, "run_times": {"this_property": ["Our DFT code, r²SCAN single point with electric field gradients (3 atoms, 19,773 k-points): 68 s on 4 vCPUs (Intel Xeon).", "Our DFT code, r²SCAN single point with electric field gradients on a coarser k-mesh as a check (3 atoms, 8,000 k-points): 24 s on 4 vCPUs (Intel Xeon).", "Our DFT code, r²SCAN single point (3 atoms, 4,096 k-points): 32 s on 4 vCPUs (Intel Xeon).", "Together these used 8.3 vCPU-minutes."]}}